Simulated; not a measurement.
{"formula": "Ta2Nb5Pt", "space_group": "I4/mmm", "property": "electric field gradients and quadrupole couplings", "method": {"name": "r²SCAN", "program": "dft", "known_error": "These runs use's own PAW data, which differ from the ground state's."}, "notes": ["The gradients are for atoms at rest. Vzz is the tensor's principal value of largest size. A coupling is the size of eQVzz/h, for the isotope's tabulated quadrupole moment Q (Stone, IAEA, INDC(NDS)-0833, 2021). A site's number counts its element's sites in the structure's order.", "Spin–orbit coupling is left out, which can move the gradients at and beside Ta and Pt. In our tests it moved some heavy elements' by next to nothing, and Bi's in Bi₂Se₃ by over half.", "We haven't compared a gradient at Pt with measurement, so the known error doesn't cover it."], "caution": "Some of these results are doubtful; see the notes after them.", "structure": {"cell": {"a": 4.612, "c": 13.196}, "sites": [["Ta", "4e", 0, 0, 0.2462], ["Nb", "2a", 0, 0, 0], ["Nb", "8g", 0, 0.5, 0.1248], ["Pt", "2b", 0, 0, 0.5]], "relaxed_in": "r²SCAN", "starting_structure": "a calculated one from the Alexandria database"}, "values": {"sites": {"Ta": {"Vzz_1e21_V_per_m2": 16.8, "asymmetry": 0.0, "isotope": "181Ta", "quadrupole_coupling_size_MHz": 1286, "highest_NQR_line_MHz": 276}, "Nb1": {"Vzz_1e21_V_per_m2": -13.5, "asymmetry": 0.0, "isotope": "93Nb", "quadrupole_coupling_size_MHz": 104, "highest_NQR_line_MHz": 17.4}, "Nb2": {"Vzz_1e21_V_per_m2": -1.32, "asymmetry": 0.68, "isotope": "93Nb", "quadrupole_coupling_size_MHz": 10.2, "highest_NQR_line_MHz": 1.64}, "Pt": {"Vzz_1e21_V_per_m2": 7.39, "asymmetry": 0.0, "Vzz_axis": "along c"}}}, "ground_state": {"method": "r²SCAN", "program": "dft", "energy_above_hull_meV_per_atom": 34, "magnetic_order": "none"}, "notes_on_the_results": {"notes": ["By Löwdin's projections in the DFT code, Pt's d orbitals hold 8.74 electrons, and dxy + dx²−y² − (dxz + dyz)/2 − dz² is +0.01, with z along the axis of Vzz. These counts move charge from anions to cations, so they compare only between sites with like neighbours, and to about 0.03 electron. A positive imbalance makes Vzz more positive, but uneven p orbitals, which aren't counted, often outweigh it.", "The gradient at Pt is what is left of large parts that cancel.", "At Ta, Nb1 and Nb2, a coarser mesh of k-points may change the gradient by up to a quarter, or by 0.04 × 10²¹ V/m² where it is small."]}, "run_times": {"this_property": ["r²SCAN single point with electric field gradients (8 atoms, 3,087 k-points): 41 s on 4 vCPUs (AMD EPYC).", "r²SCAN single point with electric field gradients on a coarser k-mesh as a check (8 atoms, 1,600 k-points): 90 s on 4 vCPUs (Intel Xeon).", "r²SCAN single point (8 atoms, 800 k-points): 20 s on 4 vCPUs (AMD EPYC).", "Together these used 10 vCPU-minutes."]}}